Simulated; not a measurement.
{"formula": "ZrSiS", "space_group": "P4/nmm", "property": "the elastic constants, and the bulk, shear and Young's moduli", "method": {"name": "small strains, starting from the crystal as relaxed in BEEF-vdW", "program": "VASP 6.6.1", "run_in": "BEEF-vdW", "as_run": ["VASP strained the relaxed crystal, in BEEF-vdW."], "in_general": "The cell is strained slightly along each independent direction, its atoms are relaxed, and the elastic constants are read from the stresses, in the ground state's own method and magnetic order. The moduli are Hill's means for a dense polycrystal at 0 K. They say how a perfect crystal gives at first, and nothing of when it yields or breaks. Our DFT code, VASP or ABINIT gives the forces and stresses, and our own scripts fit the constants to them. Outside our DFT code they also relax the atoms, and they correct VASP's stress for its cutoff."}, "notes": ["VASP strained the relaxed crystal, in BEEF-vdW."], "structure": {"origin_choice": 2, "cell": {"a": 3.553, "c": 8.181}, "sites": [["Zr", "2c", 0.25, 0.25, 0.2672], ["Si", "2a", 0.75, 0.25, 0], ["S", "2c", 0.25, 0.25, 0.6235]], "relaxed_in": "BEEF-vdW", "starting_structure": "a measured one from the Crystallography Open Database"}, "values": {"bulk_modulus_in_GPa": 122, "shear_modulus_in_GPa": 87, "Young's_modulus_in_GPa": 210}, "notes_on_the_results": {"notes": ["Elastic constants in GPa (atoms relaxed under strains of about 2%, x along a and y in the plane of a and b): C₁₁ = 255, C₁₂ = 69.7, C₁₃ = 76.5, C₃₃ = 166, C₄₄ = 85.8, C₆₆ = 125.", "A polycrystal, by Hill's mean: bulk modulus 122 GPa, shear modulus 86.6 GPa, Young's modulus 210 GPa, Poisson's ratio 0.21."]}, "run_times": {"this_calculation": ["The learned potential PET-OMat, finite-difference Hessian to precondition DFT's relaxation, 4 runs (6 atoms): 11 to 12 s each on 4 vCPUs (AMD EPYC), summing to 46 s.", "VASP, BEEF-vdW relaxation in a fixed cell for the elastic constants, 4 runs (6 atoms, 3,249 k-points, 3 steps): 5.0 to 23 min each on 16 vCPUs, summing to 49 min.", "Together these used 13 vCPU-hours."]}}